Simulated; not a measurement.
{"formula": "MgAu3Zn3", "space_group": "R-3", "property": "electric field gradients and quadrupole couplings", "method": {"name": "r²SCAN", "program": "dft", "known_error": "These runs use's own PAW data, which differ from the ground state's."}, "notes": ["The gradients are for atoms at rest. Vzz is the tensor's principal value of largest size. A coupling is the size of eQVzz/h, for the isotope's tabulated quadrupole moment Q (Stone, IAEA, INDC(NDS)-0833, 2021).", "Spin–orbit coupling is left out, which can move the gradients at and beside Au. In our tests it moved some heavy elements' by next to nothing, and Bi's in Bi₂Se₃ by over half."], "caution": "Some of these results are doubtful; see the notes after them.", "structure": {"cell": {"a": 6.819, "c": 17.959}, "sites": [["Mg", "6c", 0, 0, 0.1637], ["Au", "18f", 0.0083, 0.2588, 0.5637], ["Zn", "18f", 0.0221, 0.413, 0.3754]], "relaxed_in": "r²SCAN", "starting_structure": "a calculated one from the Alexandria database"}, "values": {"sites": {"Mg": {"Vzz_1e21_V_per_m2": 0.74, "asymmetry": 0.0, "isotope": "25Mg", "quadrupole_coupling_size_MHz": 3.56, "highest_NQR_line_MHz": 1.07}, "Au": {"Vzz_1e21_V_per_m2": 17.4, "asymmetry": 0.38, "Vzz_axis": "at 63° to its shortest bond (to Zn)", "isotope": "197Au", "quadrupole_coupling_size_MHz": 231, "highest_NQR_line_MHz": 118}, "Zn": {"Vzz_1e21_V_per_m2": 5.37, "asymmetry": 0.35, "isotope": "67Zn", "quadrupole_coupling_size_MHz": 15.8, "highest_NQR_line_MHz": 4.64}}}, "ground_state": {"method": "r²SCAN", "program": "dft", "energy_above_hull_meV_per_atom": 22, "magnetic_order": "none"}, "notes_on_the_results": {"notes": ["By Löwdin's projections in the DFT code, Au's d orbitals hold 9.78 electrons, and dxy + dx²−y² − (dxz + dyz)/2 − dz² is −0.03, with z along the axis of Vzz. These counts move charge from anions to cations, so they compare only between sites with like neighbours, and to about 0.03 electron. A positive imbalance makes Vzz more positive, but uneven p orbitals, which aren't counted, often outweigh it.", "The gradient at Au is less sure than the known error says. Those of linear gold(I) were 11 to 38% too small, and those of square-planar gold(III) up to 1.9 mm/s off, most of all where the measured one is near zero.", "At Mg and Zn, a coarser mesh of k-points may change the gradient by up to a quarter, or by 0.04 × 10²¹ V/m² where it is small."]}, "run_times": {"this_property": ["r²SCAN single point with electric field gradients (14 atoms, 10×10×10 k-mesh): 20 s on 16 vCPUs (Intel Xeon).", "r²SCAN single point with electric field gradients on a coarser k-mesh as a check (14 atoms, 432 k-points): 24 s on 4 vCPUs (Intel Xeon).", "r²SCAN single point (14 atoms, 432 k-points): 31 s on 16 vCPUs (Intel Xeon).", "Together these used 15 vCPU-minutes."]}}